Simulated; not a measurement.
{"formula": "MnSnO3", "space_group": "R-3", "property": "magnetic ground state among collinear orders", "method": {"name": "r²SCAN+U (U = 1.7 eV on Mn)", "program": "dft", "known_error": "On oxides and halides with a U in our tests, it told rightly whether a magnet has a net moment or is an antiferromagnet in 158 of 184, missed measured ordered moments by 0.3 μB on average, and gave an order to 10 of 11 that really have none."}, "notes": ["The moments are spins alone, and a site's is that within a sphere whose radius is about 0.4 of its atom's shortest bond.", "The values with spin–orbit coupling rest on a further run, with no atom moved and the spins started along c. All the others leave it out.", "In our tests on oxides of divalent Mn or Ni, the gap in r²SCAN with a U was mostly too narrow, by up to 1.8 eV."], "caution": "Some of these results are doubtful; see the notes after them.", "structure": {"cell": {"a": 5.377, "c": 14.504}, "sites": [["Mn", "6c", 0, 0, 0.137], ["Sn", "6c", 0, 0, 0.3486], ["O", "18f", 0.0174, 0.3088, 0.254]], "relaxed_in": "r²SCAN+U (U = 1.7 eV on Mn)", "starting_structure": "a measured one from the Crystallography Open Database"}, "values": {"magnetic_order": "antiferromagnetic", "kind_of_order_is_decided_in_this_method": true, "net_moment_μB_per_formula_unit": 0.0, "site_moments_μB": {"Mn": [4.21, -4.21]}, "with_spin_orbit": {"sizes_of_spin_moments_μB": {"Mn": 4.21}}, "without_it_on_the_same_k_points": {"sizes_of_spin_moments_μB": {"Mn": 4.21}}, "list_of_orders": [{"order": "the ground state's order (spins opposed in all of the Mn–Mn pairs at 3.22 Å and all at 3.97 Å)", "energy_meV_per_magnetic_atom": -12.6}, {"order": "spins opposed in all of the Mn–Mn pairs at 3.22 Å and none at 3.97 Å", "energy_meV_per_magnetic_atom": -10.6}, {"order": "spins opposed in 2/3 of the Mn–Mn pairs at 3.22 Å and none at 3.97 Å", "energy_meV_per_magnetic_atom": -8.3}, {"order": "spins opposed in 2/3 of the Mn–Mn pairs at 3.22 Å and all at 3.97 Å", "energy_meV_per_magnetic_atom": -8.2}, {"order": "parallel spins", "energy_meV_per_magnetic_atom": 0}]}, "ground_state": {"method": "r²SCAN+U", "program": "dft", "energy_above_hull_meV_per_atom": 1}, "notes_on_the_results": {"notes": ["By their coarse meshes of k-points, the list's energies can be several meV off.", "Spins are opposed in all of the Mn–Mn pairs at 3.22 Å and in all at 3.97 Å. The spins form alternating (012) layers, 1.8 to 2.1 Å apart.", "This is the lowest state found from eight collinear starts. The list's distances and energies, per Mn, are from rougher runs with fewer k-points, on the structure relaxed from parallel spins. With the full k-points, and relaxed only where that promised a gain, this state lies 12.6 meV per Mn below parallel spins. The list leaves out further states, from −7.2 up."]}}